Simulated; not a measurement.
{"formula": "KNaMnH9", "space_group": "Pnma", "property": "electric field gradients and quadrupole couplings", "method": {"name": "r²SCAN", "program": "dft", "known_error": "In our tests on 74 crystals, 83 quadrupole couplings of various elements lay typically 10% from the measured ones, and within 25% four times in five, though small ones can be far off."}, "notes": ["The gradients are for atoms at rest. Vzz is the tensor's principal value of largest size. A coupling is the size of eQVzz/h, for the isotope's tabulated quadrupole moment Q (Stone, IAEA, INDC(NDS)-0833, 2021). A site's number counts its element's sites in the structure's order.", "Our tests had no ²H.", "The remaining notes are on the crystal's structure and ground state.", "The gap in r²SCAN is typically 20 to 30% too narrow, by our tests."], "caution": "Some of these results are doubtful; see the notes after them.", "values": {"sites": {"K": {"Vzz_1e21_V_per_m2": 0.68, "asymmetry": 0.46, "isotope": "39K", "quadrupole_coupling_size_MHz": 0.995, "highest_NQR_line_MHz": 0.515}, "Na": {"Vzz_1e21_V_per_m2": -0.2, "asymmetry": 0.5, "Vzz_axis": "at 45° to the line to its nearest atom, an H", "isotope": "23Na", "quadrupole_coupling_size_MHz": 0.511, "highest_NQR_line_MHz": 0.266}, "Mn": {"Vzz_1e21_V_per_m2": -0.53, "asymmetry": 0.89, "isotope": "55Mn", "quadrupole_coupling_size_MHz": 4.24, "highest_NQR_line_MHz": 1.14}, "H1": {"Vzz_1e21_V_per_m2": 1.33, "asymmetry": 0.07, "isotope": "2H", "quadrupole_coupling_size_MHz": 0.092, "highest_NQR_line_MHz": 0.07}, "H2": {"Vzz_1e21_V_per_m2": 1.29, "asymmetry": 0.06, "isotope": "2H", "quadrupole_coupling_size_MHz": 0.089, "highest_NQR_line_MHz": 0.068}, "H3": {"Vzz_1e21_V_per_m2": 1.34, "asymmetry": 0.05, "isotope": "2H", "quadrupole_coupling_size_MHz": 0.093, "highest_NQR_line_MHz": 0.071}, "H4": {"Vzz_1e21_V_per_m2": 1.22, "asymmetry": 0.05, "isotope": "2H", "quadrupole_coupling_size_MHz": 0.085, "highest_NQR_line_MHz": 0.065}, "H5": {"Vzz_1e21_V_per_m2": 1.24, "asymmetry": 0.04, "isotope": "2H", "quadrupole_coupling_size_MHz": 0.085, "highest_NQR_line_MHz": 0.065}, "H6": {"Vzz_1e21_V_per_m2": 1.25, "asymmetry": 0.02, "isotope": "2H", "quadrupole_coupling_size_MHz": 0.086, "highest_NQR_line_MHz": 0.065}}}, "structure": {"cell": {"a": 8.806, "b": 5.235, "c": 9.65}, "sites": [["K", "4c", 0.0273, 0.25, 0.1749], ["Na", "4c", 0.1355, 0.25, 0.5741], ["Mn", "4c", 0.2726, 0.25, 0.8828], ["H", "4c", 0.1025, 0.25, 0.8612], ["H", "4c", 0.3318, 0.25, 0.0313], ["H", "4c", 0.3725, 0.25, 0.7556], ["H", "8d", 0.1015, 0.5471, 0.3956], ["H", "8d", 0.1932, 0.0414, 0.9686], ["H", "8d", 0.2269, 0.0422, 0.7789]], "relaxed_in": "r²SCAN", "starting_structure": "a guess, made by putting other elements into another crystal's structure, and relaxing or resizing it with learned potentials"}, "ground_state": {"method": "r²SCAN", "program": "dft", "energy_above_hull_meV_per_atom": 0, "magnetic_order": "none"}, "notes_on_the_results": {"notes": ["Where the asymmetry is near 1, Vzz's sign and axis say little."]}, "run_times": {"this_property": ["r²SCAN single point with electric field gradients (48 atoms, 90 k-points): 13 s on 16 vCPUs (Intel Xeon)."]}}